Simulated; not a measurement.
{"formula": "TmVO3", "space_group": "Pnma", "property": "refractive index and optical absorption", "method": {"name": "r²SCAN+U by independent particles, moved to HSE06's gap, without excitons, local fields, phonons or spin–orbit coupling", "program": "our DFT code", "known_error": "We have no test on magnets or with 4f electrons held in the core, and in our tests on 54 other crystals with direct gaps over 1.2 eV, it missed the refractive index measured below the gap by 3% on average."}, "notes": ["The onsets share the error of HSE06's gap. In our tests on seven magnetic oxides of Ti or V, HSE06's gap was 0.9 to 2.2 eV wider than the measured one.", "Coordinates of k are in the reciprocal axes of the conventional cell.", "The remaining notes are on the crystal's structure and ground state.", "Tm is calculated as trivalent, with its 4f electrons held in the core, so their moment and levels are left out. Its PAW file is pslibrary's, regenerated with an added f projector that was set by agreement with VASP.", "Tm's empty 4f level may really lie below the conduction band, and narrow the gap.", "In our tests on oxides, the gap in r²SCAN with a U missed measured ones by 0.5 eV on average, and was about as often too wide as too narrow.", "r²SCAN+U can choose the wrong magnetic order, or give one to a crystal that really has none."], "caution": "Some of these results are doubtful; see the notes after them.", "values": {"refractive_index_at_long_wavelengths": 2.12, "electronic_permittivity": 4.48, "refractive_index_at_589_nm": 2.17, "refractive_index_at_589_nm_by_polarisation": {"along a": 2.22, "along b": 2.16, "along c": 2.14}, "birefringence_at_long_wavelengths": 0.069, "birefringence_at_589_nm": 0.082, "abbe_number": 22, "onset_of_direct_absorption_at_1_per_μm_eV": 3.03, "onset_above_band_gap_eV": 0.14, "onset_of_direct_absorption_at_10_per_μm_eV": 3.27, "direct_absorption_at_589_nm_per_μm": 0, "efficiency_of_an_ideal_solar_cell_0.5_μm_thick_by_direct_absorption_percent": 3.5}, "structure": {"cell": {"a": 5.566, "b": 7.488, "c": 5.223}, "sites": [["Tm", "4c", 0.0742, 0.25, 0.4745], ["V", "4a", 0, 0, 0], ["O", "4c", 0.4556, 0.25, 0.6237], ["O", "8d", 0.1991, 0.5622, 0.6826]], "relaxed_in": "r²SCAN+U (U = 1 eV on V)", "starting_structure": "a calculated one from the Materials Project"}, "ground_state": {"method": "r²SCAN+U", "program": "our DFT code", "energy_above_hull_meV_per_atom": 0, "magnetic_order_without_4f_moments": "antiferromagnetic"}, "notes_on_the_results": {"notes": ["Every transition is moved up by 1.50 eV, which makes the least direct gap 2.93 eV, as in HSE06. The band gap in HSE06 is 2.89 eV, and without phonons nothing is absorbed between the two.", "The transition across r²SCAN+U's least direct gap, at the zone-boundary point k = (0.5, 0, 0.5), is forbidden or nearly so: its Kane energy 2|p|²/m is under 0.01 eV. No transition at that point up to 3.0 eV higher has a mean Kane energy of 1 eV.", "The polarisations' onsets lie close together: their spread, from where one reaches 1 per μm to where all do, is 0.05 eV.", "Up to 10 eV, the mean ε₂, smoothed, has peaks of 1.1 at 3.3 eV, 1.1 at 4.4 eV, 2.8 at 5.7 eV and 5.5 at 8.4 eV.", "Sunlight (AM1.5G) offers 2.5 mA/cm² above the band gap of 2.89 eV, of which a film 500 nm thick on a mirror, with no reflection at its front, absorbs 1.5. With only the radiative loss of a perfect absorber with that gap, a film's efficiency would be 3.5%. That is as uncertain as the absorption near the edge.", "The shift exceeds the gap that it corrects, so the strength of the absorption near the edge is uncertain. Where that absorption is strong, the index is uncertain too, even at long wavelengths. In a magnet one shift for all transitions is crude, and those within an ion's own shell, which colour many such crystals, are missing. The 4f electrons of Tm are held in the core, so every transition from or to them is missing, and the real crystal can absorb light below these onsets."]}, "run_times": {"this_property": ["Our DFT code, HSE06 single point with band energies (20 atoms, 32 k-points, bands at 4 k-points, spin-polarised): 3.9 min on 16 vCPUs (AMD EPYC).", "Our DFT code, r²SCAN+U single point with independent-particle optics, 2 runs (20 atoms, 200 k-points, spin-polarised): 57 s (1 k-point for the optics, 65 empty bands) and 18 min (92 empty bands) on 16 vCPUs (AMD EPYC).", "Together these used 6.0 vCPU-hours."]}}